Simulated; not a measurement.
{"formula": "Y2Pd5Ga", "space_group": "I4mm", "property": "optical response and colour of a metal", "method": {"name": "r²SCAN", "program": "dft", "known_error": "In our tests on 21 metals, its reflectance near 633 nm missed the measured one by 4 percentage points in the median, but by 19 to 28 in copper, TiN and AuAl₂, and in an earlier test by 38 in VN."}, "notes": ["The spectrum is that of independent particles, without local fields or spin–orbit coupling. The free electrons' damping isn't calculated, but taken as 0.1 eV. The transitions between bands are smeared by 0.1 eV, and their lifetimes, which would smooth peaks and dips, are left out.", "A reflectance is a flat surface's at normal incidence, and the colour is that of its mirror reflection in daylight. They and ε are means over polarisations. The film is free-standing and has that mean ε, and the sunlight is AM1.5G. The sphere is far smaller than the wavelength, and a value for a range is a mean over photon energy.", "The lowest plasmon is taken as the first energy at which ε₁ rises through zero with an ε₂ under 2, or under 5 if that zero is sharp. The strongest peak of energy loss can lie far higher. Over 8 eV ε₁ often grazes zero, so the plasmon can be many eV wide, and another zero could have counted. Its energy hasn't been tested against measurement."], "values": {"unscreened_plasma_energy_of_free_electrons_eV": 3.28, "least_unscreened_plasma_energy_over_polarisations_eV": 2.95, "polarisation_of_plasmon_and_onset": "across c", "lowest_plasmon_eV": 11.49, "interband_onset_eV": null, "reflectance_percent": {"450 nm": 54, "550 nm": 55, "633 nm": 56, "650 nm": 57}, "permittivity_at_633_nm": {"ε1": -2.1, "ε2": 21}, "interband_ε2": {"0.5 eV": 70, "0.75 eV": 37, "1 eV": 31, "1.25 eV": 33, "1.5 eV": 30, "2 eV": 20, "3 eV": 12, "5 eV": 7.7}, "plasmonic_quality_−ε1/ε2_at_633_nm": 0.1, "colour_CIELAB": {"L*": 79, "a*": 0, "b*": 1, "C*": 1}, "sunlight_absorbed_by_an_opaque_piece_percent": 42, "daylight_through_a_10_nm_film_percent": 23, "width_of_hyperbolic_range_eV": 0.0, "absorption_of_a_small_sphere_in_water_um2_per_um3": {"400 to 700 nm": 16, "700 to 1350 nm": 4.5}, "mean_interband_ε2_from_800_to_2500_nm": 37}, "structure": {"cell": {"a": 5.869, "c": 8.308}, "sites": [["Y", "4b", 0, 0.5, 0], ["Pd", "2a", 0, 0, 0.0016], ["Pd", "8c", 0.2383, 0.2383, 0.2567], ["Ga", "2a", 0, 0, 0.6024]], "relaxed_in": "r²SCAN", "starting_structure": "a calculated one from the Alexandria database"}, "ground_state": {"method": "r²SCAN", "program": "dft", "energy_above_hull_meV_per_atom": 98, "magnetic_order": "none"}, "notes_on_the_results": {"notes": ["The free electrons' plasma energy is 3.28 eV (3.4 across c and 3.0 along c). The plasmon is given for light polarised across c, where the crystal conducts best. That polarisation's ε₁ first rises through zero at 0.89 eV, but with an ε₂ of 34 that is too damped to count as a plasmon. The lowest zero that is sharp, or has little loss, is the plasmon at 11.49 eV.", "Up to 8 eV, the mean ε₂ of the transitions between bands has a local peak of 78 at 0.4 eV. For light polarised across c, the ε₂ of the transitions between bands is already over 1 at 0.3 eV, the lowest energy that is looked at, so no onset is given. A clear window, in which it stays under 1 just above the plasmon, is looked for only where the plasmon lies under 5 eV.", "At 633 nm, by axis, ε is 0.46 + 19i across c and −7.1 + 23i along c. Depending on the polarisation, it reflects 53% across c and 62% along c, a contrast of 10 points by the unrounded values.", "The absorption of a small sphere of it in water has no strong, clear peak between 0.5 and 5 eV, but rises to 70 μm² per μm³ by 5 eV. The sphere's plasmon needs ε₁ near −3.5 and a small ε₂.", "From 3.14 eV to 3.72 eV, ε₁ is negative for one polarisation and positive for another, and that is the widest of several such stretches. But to count as hyperbolic it has to be larger in size than ε₂ in both, and no such range is 0.05 eV wide. Within that stretch it comes nearest at 3.52 eV, where ε is −1.4 + 11i across c and 1.0 + 11i along c."]}, "run_times": {"this_property": ["r²SCAN single point with independent-particle optics (8 atoms, 432 k-points, 141 bands, k·p interpolation between the k-points): 2.4 min on 4 vCPUs (Intel Xeon)."]}}